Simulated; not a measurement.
{"formula": "Rb4Y3ScTe8", "space_group": "R-3m", "property": "orbital make-up of the electronic states", "method": {"name": "r²SCAN+rVV10, with Löwdin's projections of the states", "program": "our DFT code", "known_error": "In our tests on 61 crystals, our DFT code and VASP agreed within 0.05 eV on a centre and 1 point on a share nine times in ten, but another choice of orbitals often changes a share by 10 to 60% of itself, and typically moves a centre by 0.1 eV, or by 0.3 for an early metal's d and 0.7 for a metal's p."}, "notes": ["Our DFT code projects the states on free atoms' orbitals, made orthogonal by Löwdin's method, and our own script averages over energy, so counts and shares are approximate.", "A shell's centre is the mean energy of the middle 80% of its filled states, over all its element's atoms, and its marks are the means around their 10% and 90% points. Its count includes its share of the bonds, so a formally empty shell has one too.", "Energies are from the valence-band top, and states are counted down to −17 eV. A shell may have gaps between its marks, so its centre is a mean and needn't be a level. Weight in a distant band can pull a mark far out, and the centre too.", "The shares of the highest filled and the lowest empty state are means over any states that are degenerate with them. Those within 0.3 eV can differ, since a flatter band nearby can outweigh that state.", "The rest of the states lies in shells that aren't named, such as most elements' outer s, or in no orbital, as between the atoms. Most metals' empty p shells aren't projected on, so their neighbours' counts and shares take in part of that weight.", "The d shells of Y and Sc are wide enough to take in part of the neighbours' states, so their weight in the filled states can be too high.", "These states are calculated without spin–orbit coupling, which would split Rb 4p and Te 5p.", "The remaining notes are on the crystal's structure and ground state.", "The gap in r²SCAN+rVV10 is typically 20 to 30% too narrow, by our tests.", "With spin–orbit coupling a gap in r²SCAN+rVV10 is usually too narrow, so it needn't be nearer the real one than the gap without."], "structure": {"cell": {"a": 8.889, "c": 25.277}, "sites": [["Rb", "3a", 0, 0, 0], ["Rb", "9e", 0.5, 0, 0], ["Y", "9d", 0.5, 0, 0.5], ["Sc", "3b", 0, 0, 0.5], ["Te", "6c", 0, 0, 0.2345], ["Te", "18h", 0.1616, 0.8384, 0.566]], "relaxed_in": "r²SCAN+rVV10", "starting_structure": "a calculated one from the Alexandria database"}, "values": {"filled_shells": {"Rb 4p": {"electrons_per_atom": 6.0, "centre_eV": -11.29, "lower_mark_eV": -11.5, "upper_mark_eV": -10.8}, "Y 4d": {"electrons_per_atom": 1.8, "centre_eV": null, "lower_mark_eV": null, "upper_mark_eV": -1.2}, "Sc 3d": {"electrons_per_atom": 1.6, "centre_eV": -1.83, "lower_mark_eV": null, "upper_mark_eV": -1.2}, "Te 5s": {"electrons_per_atom": 1.7, "centre_eV": -10.13, "lower_mark_eV": -10.9, "upper_mark_eV": -9.7}, "Te 5p": {"electrons_per_atom": 4.9, "centre_eV": -1.76, "lower_mark_eV": -2.9, "upper_mark_eV": -0.7}}, "shares_within_0.3_eV_of_the_valence_band_top_percent": {"Te 5p": 94, "Y 4d": 3, "Sc 3d": 1, "the rest": 2}, "shares_within_0.3_eV_of_the_conduction_band_bottom_percent": {"Sc 3d": 45, "Y 4d": 36, "Te 5p": 6, "the rest": 12}, "shares_of_the_highest_filled_state_percent": {"Te 5p": 99, "the rest": 1}, "shares_of_the_lowest_empty_state_percent": {"Y 4d": 44, "Sc 3d": 36, "Te 5p": 5, "the rest": 14}}, "ground_state": {"method": "r²SCAN+rVV10", "program": "our DFT code", "energy_above_hull_meV_per_atom": 6, "magnetic_order": "none"}, "notes_on_the_results": {"notes": ["Part of Y 4d lies far down, among the s bands, which pull its lower mark down to −8.7 eV, and can pull its centre too, which comes out at −2.46 eV, so neither is given as a value.", "Part of Sc 3d lies far down, among the s bands, which pull its lower mark down to −5.8 eV, so that isn't given as a value.", "The highest energy at which Rb 4p holds most of the states is −11.11 eV, and the next band begins 0.15 eV above that."]}, "run_times": {"this_property": ["Our DFT code, r²SCAN+rVV10 single point with density of states (16 atoms, 4×4×4 k-mesh, 8×8×8 k-mesh for the density of states): 65 s on 16 vCPUs (Intel Xeon)."]}}